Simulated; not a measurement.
{"material": "A free film of wurtzite (P6₃mc) GaN with (0001) faces, 6 layers of cations thick, in a 2×2 cell, at its crystal's own lattice, with 1 × (F⁻ added on the polarisation's positive face and H⁺ added on its negative one) in the cell", "series": ["A free film of a compound in the phase wurtzite (P6₃mc) with (0001) faces, 6 layers of cations thick, in a 2×2 cell, at its crystal's own lattice, with 1 × (F⁻ added on the polarisation's positive face and H⁺ added on its negative one) in the cell. What changes is the compound.", "A free film of wurtzite (P6₃mc) GaN with (0001) faces, 6 layers of cations thick, in a 2×2 cell, at its crystal's own lattice. What changes is what cancels the polarisation's bound charge.", "A free film of wurtzite (P6₃mc) GaN with (0001) faces, 6 layers of cations thick, in a 2×2 cell, at its crystal's own lattice, with n × (F⁻ added on the polarisation's positive face and H⁺ added on its negative one) in the cell. What changes is the number n."], "method": "Plane-wave PAW DFT in VASP 6.6.1, with static nuclei and a 600 eV cutoff, on a neutral periodic film of Ga24N24FH with 14 Å of vacuum and a dipole correction. It was cut from the crystal's r²SCAN+rVV10 structure (indexed on a cell of 3.185, 3.185 and 5.188 Å at 90.0°, 90.0° and 120.0°), with a face of 6.369 × 6.369 Å at 60.0°. Energies are on a 3×3 k-mesh. There is no vibrational energy, substrate or electrode. The learned potential PET-MAD, with an electrostatic term of ours, relaxed 738 arrangements of a face on 1 cut of the crystal, with the inside held, and then 25 whole films. It also relaxed 1 start made from the forms that like films take at another thickness or strain, in a smaller cell or in a like compound. With steps from PET-MAD, r²SCAN+rVV10 relaxed 4 structures, and this is the lowest that keeps the phase. The others ended -1.26, -1.44 and -1.60 eV from it. One that only DFT keeps may have little or no barrier against leaving its phase. No larger cell was searched, and no other phase unless this film or a like one fell into it. Its cations were cut only as they can be in the face's smallest cell. Every atom was free, with no symmetry. The other functionals' values are single points on that structure and on its crystal's. By our own marks, a film keeps its phase if at most a twentieth of its middle layers' bonds break, as few are new, and as vectors they lie within 0.28 Å of the crystal's on average. A bond that moves by over 1.2 Å counts as broken.", "known_errors": ["We have no measured energy for this sort of ending.", "The crystals' ionisation energies in HSE06, one-shot or self-consistent, against 9 from photoemission on oxides and GaN: 7% off on average (our mark is 10%), and 3 are too large in size; the changes between them are 71% off (mark 50%), and 24 of 27 go the right way. This missed our marks.", "A search with twice the effort, from another seed, found a lower form, by over 0.02 J/m², in 3 of 34 films with an ending or moved ions that keep their phase. The largest gain was 0.09 J/m², or 8% of their mean surface energy.", "The records give the forms so found, but a film with no such start may have missed as much.", "With hydrogen on the faces, the levels depend on which of several nearly tied arrangements is lowest. In 33 of our first 94 watered films with several forms, those within 0.1 eV of each other differed by over 0.5 eV in the vacuum's step, and by up to 1.9 eV, or 30% of an ionisation energy.", "In PBEsol, Quantum ESPRESSO's energies for each area differ from VASP's by 1.1% on average, in 82 of our bare films.", "On average over the 22 of our bare GaN films that had both, one-shot HSE06 differs from self-consistent HSE06 by 0.2% in the energy for each area, +0.15 eV (+2.4%) in the ionisation energy and -0.00 eV (-0.1%) in the gap."], "doubts": ["Some of these results are doubtful; see the notes after them."], "thickness_at_the_crystal's_density_nm": 1.56, "r²SCAN+rVV10_phase": "Of the 48 bonds that its middle has as cut, it has broken 0, and it has made 0 new. As vectors they lie 0.07 Å from the crystal's. The coordination there is 3.9. So it keeps its phase. It is only metastable, as another film that was found lies 1.60 eV a cell (67 meV per cation) lower in r²SCAN+rVV10, at the same lattice. Of the 48 bonds that that one's middle has as cut, it has broken 6, and it has made 3 new. As vectors they lie 0.41 Å from the crystal's. The coordination there is 3.9. So it has left its phase, as it was cut. Of the compound's crystals that we calculated, each turned and strained to fit, the nearest to its middle is layered hexagonal (P6₃/mmc), with the atoms a root-mean-square 0.29 Å off, and the next is wurtzite (P6₃mc), at 0.34 Å. That is no close fit.", "energies": {"about": "The film's energy over that of its crystal and the gases, for the area of its two faces, so it's their mean. The cell takes up 1 HF, as free molecules at 0 K.", "excess_energy_J_per_m2": {"r²SCAN+rVV10": 2.256, "r²SCAN": 2.056, "PBEsol": 1.943, "LDA": 2.03, "spread_as_percent_of_the_main_value": 14}, "the_compound's_usual_phase": "wurtzite (P6₃mc)", "the_film's_energy_over_that_phase's_crystal_and_the_gases_meV_per_cation": {"r²SCAN+rVV10": 412.3, "r²SCAN": 375.7, "PBEsol": 355.1, "LDA": 371.0}, "energy_of_the_change_from_the_bare_film_eV": {"for": "each pair of charges", "r²SCAN+rVV10": -5.482, "r²SCAN": -5.44, "PBEsol": -5.004, "LDA": -5.229, "methods_agree_on_the_sign": "yes"}}, "r²SCAN+rVV10_stress": {"about": "The film's stress beyond its crystal's, as the mean of its two faces. It's positive where a face would shrink, and x is along the cell's first axis.", "excess_stress_N_per_m": {"xx": -2.52, "yy": -2.58, "xy": 0.05}}, "r²SCAN+rVV10_polarisation": {"the_crystal's_bound_charge_by_formal_charges": "2.96 e on each face of the cell (135 μC/cm²), positive on the top", "opposite_charge_of_the_moved_ions_e": 1, "cations'_mean_shift_against_the_anions_along_x_y_and_the_normal_A": {"in_the_crystal": [0.0, 0.0, 0.64], "in_the_film's_middle": [0.0, 0.0, 0.568]}, "about_that_shift": "The film's is the crystal's, plus the mean change in each middle cation's offset from the centre of the 5 anions that are its nearest in the unstrained crystal.", "that_shift_in_the_middle_along_the_crystal's_as_percent_of_it": 89}, "levels_eV": {"the_top's_vacuum_over_the_bottom's": {"r²SCAN+rVV10": -0.58, "r²SCAN": -0.42, "PBEsol": -0.49, "LDA": -0.52}, "a_triplet's_energy_over_this_state_in_r²SCAN+rVV10": "about -0.5. "}, "r²SCAN+rVV10_structure": {"about": "Coordinations are Hoppe's effective ones, with their weighted bond lengths. An anion's charge is Bader's, with its hydrogens'. A face's anions are those down to 1.2 Å under its outer layer of cations.", "space_group_within_0.05_A": "P1", "its_cut_leaves_two_like_faces": false, "the_crystal": {"coordination": 4.0, "bond_A": 1.949, "bader_charge_e": 1.62, "anions": ["8 N on 4 cations at 1.95 Å, -1.62 e"]}, "layers_of_cations_from_the_top": {"coordination": [3.2, 3.9, 3.9, 3.9, 3.9, 3.8], "bond_A": [1.918, 1.945, 1.942, 1.942, 1.938, 1.911], "bader_charge_e": [1.46, 1.61, 1.63, 1.63, 1.63, 1.65]}, "spacings_between_them_A": [2.566, 2.586, 2.581, 2.584, 2.595], "their_changes_from_the_crystal's_percent": [-1.1, -0.3, -0.5, -0.4, 0.0], "each_face's_anions_and_any_foreign_ones_inside": {"top": ["1 F on 1 cation at 1.78 Å, -0.77 e", "4 N on 4 cations at 1.96 Å, -1.58 e"], "bottom": ["3 N on 3 cations at 1.87 Å, -1.45 e", "1 NH on 3 cations at 1.95 Å, -1.06 e"]}, "cell_A": [[6.369, 0.0, 0.0], [3.185, 5.516, 0.0], [0.0, 0.0, 30.3]], "fractional_positions": {"F": "0.3338 0.8331 0.7694", "Ga": "0.8375 0.3372 0.7207; 0.3360 0.8355 0.7107; 0.3330 0.3306 0.7001; 0.8310 0.8327 0.7000; 0.1634 0.1649 0.6240; 0.6653 0.6629 0.6239; 0.6694 0.1689 0.6229; 0.1684 0.6681 0.6219; 0.3333 0.3323 0.5381; 0.8329 0.8328 0.5380; 0.3337 0.8333 0.5377; 0.8338 0.3330 0.5376; 0.1676 0.6654 0.4528; 0.6662 0.1668 0.4528; 0.6664 0.6657 0.4527; 0.1669 0.1661 0.4524; 0.8336 0.8326 0.3687; 0.8336 0.3325 0.3670; 0.3335 0.8326 0.3669; 0.3335 0.3326 0.3669; 0.6643 0.6628 0.2824; 0.6643 0.1713 0.2823; 0.1729 0.6628 0.2823; 0.1671 0.1657 0.2799", "N": "0.6705 0.1701 0.6910; 0.1684 0.6681 0.6901; 0.1639 0.1655 0.6898; 0.6658 0.6635 0.6897; 0.3332 0.3323 0.6050; 0.8327 0.8329 0.6050; 0.3338 0.8335 0.6037; 0.8339 0.3333 0.6034; 0.1667 0.6658 0.5193; 0.6664 0.1662 0.5192; 0.6668 0.6664 0.5189; 0.1671 0.1664 0.5188; 0.8336 0.8327 0.4345; 0.8333 0.3326 0.4337; 0.3334 0.8325 0.4337; 0.3336 0.3328 0.4336; 0.6683 0.6674 0.3493; 0.6683 0.1631 0.3492; 0.1640 0.6674 0.3492; 0.1668 0.1659 0.3490; 0.8336 0.3325 0.2685; 0.3339 0.3324 0.2684; 0.3339 0.8322 0.2684; 0.8338 0.8323 0.2643", "H": "0.8336 0.8323 0.2306"}}, "notes_on_the_results": {"doubts": ["The relaxation of the film didn't fully settle, and a force of 0.02 eV/Å is left.", "The gap of the film is closed in r²SCAN+rVV10, so electrons may have moved between its faces or into empty states. Its k-mesh is then too coarse, so its energies and the vacuum's step are unsure, and no band edge is given.", "A triplet of the film lies 0.47 eV lower in r²SCAN+rVV10. The values are those without spin.", "By formal charges, the crystal's polarisation and any moved ions leave over 11 μC/cm² on each face. So its energy and stress include those of the field and the changed polarisation throughout it, and aren't its faces' own.", "Any faces with which it leaves its phase are passed over, so its faces needn't be those that it has at other thicknesses.", "No barrier towards the lower film was calculated, so this one may only rest on a shoulder on the way there."]}, "run_times": ["a crystal's r²SCAN+rVV10 relaxation in VASP, with steps from PET-MAD, 4 runs (2 to 4 atoms): 209 to 715 s each on 8 vCPUs (AMD EPYC).", "a search of the faces with the learned potential PET-MAD, 5 runs (12 to 50 atoms): 56 to 318 s each on 16 vCPUs (Intel Xeon).", "a film's r²SCAN+rVV10 relaxation in VASP, with steps from PET-MAD, 8 runs (50 atoms): 1,197 to 4,566 s each on 16 vCPUs (AMD EPYC, Intel Xeon).", "relaxations with the learned potential PET-MAD, 3 runs (12 to 50 atoms): 34 to 84 s each on 8 vCPUs (AMD EPYC, Intel Xeon).", "a film's single points in VASP, in r²SCAN+rVV10, r²SCAN, PBEsol and the LDA, with Bader's charges by critic2 (50 atoms): 3,632 s on 16 vCPUs (Intel Xeon).", "a film's r²SCAN+rVV10 single point in VASP, as a triplet (50 atoms): 2,722 s on 16 vCPUs (AMD EPYC).", "a crystal's single points in VASP, in r²SCAN+rVV10, r²SCAN, PBEsol and the LDA, with Bader's charges by critic2 (16 atoms): 402 s on 16 vCPUs (AMD EPYC).", "a crystal's single points in VASP, in r²SCAN+rVV10, r²SCAN, PBEsol and the LDA, with Bader's charges by critic2, 2 runs (4 atoms): 160 to 286 s each on 8 vCPUs (AMD EPYC).", "a film's r²SCAN+rVV10 relaxation in VASP, with steps from PET-MAD, 3 runs (12 atoms): 466 to 2,249 s each on 8 vCPUs (AMD EPYC, Intel Xeon).", "a film's single points in VASP, in r²SCAN+rVV10, r²SCAN, PBEsol and the LDA, with Bader's charges by critic2 (12 atoms): 1,601 s on 8 vCPUs (AMD EPYC).", "a film's r²SCAN+rVV10 single point in VASP, as a triplet (12 atoms): 935 s on 8 vCPUs (AMD EPYC).", "a molecule's r²SCAN+rVV10 relaxation in VASP, and its single points in the other functionals (2 atoms): 496 s on 16 vCPUs (AMD EPYC).", "a crystal's r²SCAN+rVV10 relaxation in VASP, with steps from PET-MAD (8 atoms): 533 s on 16 vCPUs (AMD EPYC).", "a crystal's one-shot HSE06 single point in VASP, after one in r²SCAN+rVV10 (4 atoms): 320 s on 8 vCPUs (AMD EPYC).", "a crystal's one-shot HSE06 single point in VASP, after one in r²SCAN+rVV10 (16 atoms): 633 s on 16 vCPUs (AMD EPYC)."]}